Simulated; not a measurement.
{"formula": "Ba2Pd2Ag15", "space_group": "R-3m", "property": "electric field gradients and quadrupole couplings", "method": {"name": "r²SCAN", "program": "our DFT code", "known_error": "In our tests on 74 crystals, 83 quadrupole couplings of various elements lay typically 10% from the measured ones, and within 25% four times in five, though small ones can be far off."}, "notes": ["The gradients are for atoms at rest. Vzz is the tensor's principal value of largest size. A coupling is the size of eQVzz/h, for the isotope's tabulated quadrupole moment Q (Stone, IAEA, INDC(NDS)-0833, 2021). A site's number counts its element's sites in the structure's order.", "The gradient at Pd is what is left of large parts that cancel. In our repeats of gradients over 0.3 × 10²¹ V/m² that passed our other checks, our DFT code's and VASP's sizes differed by over a quarter at 3 of 36 sites of Pd and 12 of 55 of Pt."], "caution": "Some of these results are doubtful; see the notes after them.", "structure": {"cell": {"a": 9.737, "c": 14.035}, "sites": [["Ba", "6c", 0, 0, 0.333], ["Pd", "6c", 0, 0, 0.098], ["Ag", "9d", 0.5, 0, 0.5], ["Ag", "18f", 0.2881, 0, 0], ["Ag", "18h", 0.1652, 0.8348, 0.1796]], "relaxed_in": "r²SCAN", "starting_structure": "a calculated one from the Alexandria database"}, "values": {"sites": {"Ba": {"Vzz_1e21_V_per_m2": 1.78, "asymmetry": 0.0, "Vzz_axis": "along c (towards a neighbouring Pd)", "isotope": "137Ba", "quadrupole_coupling_size_MHz": 10.2, "highest_NQR_line_MHz": 5.08}, "Pd": {"Vzz_1e21_V_per_m2": 3.23, "asymmetry": 0.0, "isotope": "105Pd", "quadrupole_coupling_size_MHz": 51.5, "highest_NQR_line_MHz": 15.5}, "Ag1": {"Vzz_1e21_V_per_m2": 8.12, "asymmetry": 0.06}, "Ag2": {"Vzz_1e21_V_per_m2": -6.04, "asymmetry": 0.82}, "Ag3": {"Vzz_1e21_V_per_m2": -7.13, "asymmetry": 0.97}}}, "ground_state": {"method": "r²SCAN", "program": "our DFT code", "energy_above_hull_meV_per_atom": 44, "magnetic_order": "none"}, "notes_on_the_results": {"notes": ["At Pd, Ag1, Ag2 and Ag3, a coarser mesh of k-points may change the gradient by up to a quarter, or by 0.04 × 10²¹ V/m² where it is small.", "Where the asymmetry is near 1, Vzz's sign and axis say little."]}, "run_times": {"this_property": ["Our DFT code, r²SCAN single point with electric field gradients, 2 runs (19 atoms): 17 s (9×9×9 k-mesh) and 35 s (256 k-points) on 16 vCPUs."]}}